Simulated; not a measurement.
{"formula": "(C2H6OS)(CH2Cl2)", "space_group": "P-1", "property": "orbital make-up of the electronic states", "method": {"name": "r²SCAN+rVV10, with Löwdin's projections of the states", "program": "our DFT code", "known_error": "In our tests on 61 crystals, our DFT code and VASP agreed within 0.05 eV on a centre and 1 point on a share nine times in ten, but another choice of orbitals often changes a share by 10 to 60% of itself, and typically moves a centre by 0.1 eV, or by 0.3 for an early metal's d and 0.7 for a metal's p."}, "notes": ["Our DFT code projects the states on free atoms' orbitals, made orthogonal by Löwdin's method, and our own script averages over energy, so counts and shares are approximate.", "A shell's centre is the mean energy of the middle 80% of its filled states, over all its element's atoms, and its marks are the means around their 10% and 90% points. Its count includes its share of the bonds, so a formally empty shell has one too.", "What a shell has below the lowest energy that is counted, as in the 2s bands of N, O and F, is left out, so its count can be short.", "Energies are from the valence-band top, and states are counted down to −12 eV. A shell may have gaps between its marks, so its centre is a mean and needn't be a level. Weight in a distant band can pull a mark far out, and the centre too.", "The shares of the highest filled and the lowest empty state are means over any states that are degenerate with them. Those within 0.3 eV can differ, since a flatter band nearby can outweigh that state.", "The rest of the states lies in shells that aren't named, such as most elements' outer s, or in no orbital, as between the atoms.", "The remaining notes are on the crystal's structure and ground state.", "In a crystal of molecules, the gap in r²SCAN+rVV10 was typically 35 to 45% narrower than by G₀W₀ in our tests."], "values": {"filled_shells": {"C 2p": {"electrons_per_atom": 3.2, "centre_eV": -5.42, "lower_mark_eV": -7.3, "upper_mark_eV": -2.8}, "H 1s": {"electrons_per_atom": 0.6, "centre_eV": -5.64, "lower_mark_eV": -9.8, "upper_mark_eV": -2.9}, "O 2p": {"electrons_per_atom": 4.9, "centre_eV": -2.58, "lower_mark_eV": -6.1, "upper_mark_eV": -0.1}, "S 3p": {"electrons_per_atom": 2.6, "centre_eV": -4.37, "lower_mark_eV": -6.5, "upper_mark_eV": -0.2}, "Cl 3p": {"electrons_per_atom": 5.1, "centre_eV": -3.07, "lower_mark_eV": -6.2, "upper_mark_eV": -1.8}}, "shares_within_0.3_eV_of_the_valence_band_top_percent": {"O 2p": 51, "S 3p": 22, "C 2p": 9, "H 1s": 4, "Cl 3p": 2, "the rest": 11}, "shares_within_0.3_eV_of_the_conduction_band_bottom_percent": {"Cl 3p": 33, "C 2p": 26, "H 1s": 3, "S 3p": 1, "the rest": 37}, "shares_of_the_highest_filled_state_percent": {"O 2p": 49, "S 3p": 24, "C 2p": 11, "H 1s": 4, "Cl 3p": 1, "the rest": 11}, "shares_of_the_lowest_empty_state_percent": {"Cl 3p": 32, "C 2p": 24, "H 1s": 3, "S 3p": 1, "the rest": 38}}, "structure": {"cell": {"a": 6.628, "b": 7.522, "c": 7.705, "alpha": 80.47, "beta": 79.09, "gamma": 65.64}, "sites": [["C", "2i", 0.0395, 0.4226, 0.2775], ["C", "2i", 0.2345, 0.0318, 0.8546], ["C", "2i", 0.4052, 0.47, 0.325], ["H", "2i", 0.0523, 0.44, 0.6619], ["H", "2i", 0.0568, 0.5963, 0.8131], ["H", "2i", 0.0837, 0.2973, 0.3781], ["H", "2i", 0.1136, 0.154, 0.9261], ["H", "2i", 0.2924, 0.8929, 0.9365], ["H", "2i", 0.2861, 0.605, 0.3804], ["H", "2i", 0.4355, 0.3439, 0.4248], ["H", "2i", 0.438, 0.5173, 0.7339], ["O", "2i", 0.2226, 0.6181, 0.0281], ["S", "2i", 0.2924, 0.429, 0.1484], ["Cl", "2i", 0.0965, 0.0045, 0.6891], ["Cl", "2i", 0.47, 0.0876, 0.7574]], "relaxed_in": "r²SCAN+rVV10", "starting_structure": "a measured one from the Crystallography Open Database"}, "ground_state": {"method": "r²SCAN+rVV10", "program": "our DFT code", "energy_above_hull_meV_per_atom": 179, "magnetic_order": "none"}, "notes_on_the_results": {"notes": ["The remaining notes are on the crystal's structure and ground state.", "Its volume ends 7% smaller than in the measured structure from which it began. The calculation leaves out thermal and zero-point expansion."]}, "run_times": {"this_property": ["Our DFT code, r²SCAN+rVV10 single point with density of states (30 atoms, 80 k-points, 640-point k-mesh for the density of states): 59 s on 16 vCPUs (AMD EPYC)."]}}